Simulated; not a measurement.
{"formula": "Fe4CuZn5", "space_group": "P4/mmm", "property": "altermagnetism and spin splitting", "method": {"name": "r²SCAN", "program": "dft", "known_error": "Its classing of a given order agreed with a second analysis for all 137 antiferromagnets in our tests, so it is as sure as the calculated order and structure."}, "notes": ["The remaining notes are on the crystal's structure and ground state.", "r²SCAN puts the magnetic metals Cr, Fe and Co too low in energy beside many of their compounds, so one that has been made can seem unstable, most of all where that element is among its competing phases.", "r²SCAN can give a metal moments that are too large, or that the real one lacks, and can choose the wrong order."], "caution": "The crystal's structure or ground state is in some doubt; see the notes after the results.", "structure": {"cell": {"a": 2.552, "c": 19.193}, "sites": [["Fe", "2g", 0, 0, 0.1979], ["Fe", "2g", 0, 0, 0.3994], ["Cu", "1a", 0, 0, 0], ["Zn", "1d", 0.5, 0.5, 0.5], ["Zn", "2h", 0.5, 0.5, 0.0981], ["Zn", "2h", 0.5, 0.5, 0.2988]], "relaxed_in": "r²SCAN", "starting_structure": "a calculated one from the Alexandria database"}, "values": {"is_altermagnet": false, "largest_spin_moment_within_a_sphere_μB": 2.73}, "ground_state": {"method": "r²SCAN", "program": "dft", "energy_above_hull_meV_per_atom": 22, "magnetic_order": "antiferromagnetic", "kind_of_order_is_decided_in_this_method": false}, "notes_on_the_results": {"notes": ["In the calculated order, spins are parallel out to 7.22 Å, and opposed in all of the Fe1–Fe1 pairs at 7.60 Å and in none at 7.66 Å. An element's sites are numbered as they come in the structure. The real crystal's pattern can be another.", "It isn't an altermagnet, since a translation takes one spin's atoms to the other's, which makes the two spins' bands the same at every k-point. None of the orders that were searched is one.", "The remaining notes are on the crystal's structure and ground state.", "The magnetic order is undecided, since the lowest states are too close to rank with confidence."]}}